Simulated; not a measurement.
{"material": "amorphous SiO₂/largely crystalline HfO₂ with an oxide layer of Ti, at 3.6×10¹⁴ cations/cm²", "family": "thinner and thicker dipole layers between amorphous silica and largely crystalline hafnia", "design": {"dopant": "Ti", "codopant": null, "share": 50, "cations": 4}, "added_cations_1e14_per_cm2": {"Ti": 3.63}, "method": "Learned potentials made this structure. NEP89 quenched the two films, and PET-MAD relaxed them, and then, with every mass set to 25 u, melted the middle of the stack at 5000 K, held it at 3200 K for 4.5 ps, cooled it to 1400 K in 9 ps and then to 100 K, and relaxed it. r²SCAN at 500 eV (PAW, Γ point, dipole correction) then relaxed it for up to 12 steps, towards 0.12 eV/Å. Atoms tagged 0 stayed where the potentials put them, and those tagged 2 moved as one body. The undoped stacks' and crystalline oxides' values were calculated beforehand in the DFT code, with the same PAW files. A threshold shift is the vacuum step of a blank, which is the same stack with a layer of HfO₂, less this stack's. The blank's layer has as many cations as this one. What HSE06 adds to the blank is taken from a blank with eight. No cell was tested for whether bonds still join the silica to the hafnia.", "check_against_measurements": "At this dose the method failed its check. With La, Al and Y, mean shifts from the blank were 0.165 V off, where predicting no shift gives 0.166, though the three came out in the measured order. From the stack with no layer, which wasn't the check's zero, they were 0.05 V off. The measured values were interpolated or scaled from other doses, and the other elements and quantities are unchecked at this one. Measured with Ti alone, in other stacks: about +0.25 V for 1 nm of its oxide (Maeng et al., Applied Physics Letters 96, 082905, 2010).", "limits": "There is no silicon channel, gate metal or fixed charge, and the layer was put at the interface by hand. The potentials have no explicit long-range electrostatics. PET-MAD's energies favour large dipoles more than r²SCAN's do, so it probably exaggerates differences between layers. The slab's free faces can set its gap. The melt's height is fixed by an assumed volume for each oxide, which the added thickness mostly repeats.", "note": "This is one small glass. Its step scatters from glass to glass by 0.6 to 1.2 V, depending on the layer, so only the mean of many is a prediction. A state's shares are as the DFT code divides it among the atoms, and another division would give other shares.", "zero_of_the_shifts": "The blank only adds HfO₂ to HfO₂, which should shift nothing, yet its vacuum step lies 0.21 ± 0.05 V from that of the stack with no layer, for an unknown cause. So the zero of these shifts is unsure by about that much, and those from the blank were mostly more negative than the measured ones. This layer's mean shift is negative from the blank and positive from the stack with no layer, so the calculation doesn't show which way it moves a threshold.", "threshold_shift_of_all_cells_V": {"mean": -0.083, "standard_error": 0.065, "cells": 126, "mean_from_the_stack_with_no_layer": 0.122}, "r2SCAN": {"vacuum_step_hafnia_less_silica_eV": -1.333, "slab_gap_eV": 3.31, "highest_filled_state_shares": {"O": 0.95, "Si": 0.0, "Hf": 0.04, "Ti": 0.0}, "lowest_empty_state_shares": {"O": 0.18, "Si": 0.0, "Hf": 0.02, "Ti": 0.8}, "threshold_shift_V": 0.084, "largest_force_left_eV_per_angstrom": 0.13, "dopants": {"Ti": {"effective_coordination_number": 4.92, "oxygen_bond_angstrom": 1.924, "share_of_its_oxygens_on_Si": 0.19, "share_of_its_oxygens_on_Hf": 0.81}}, "Si_O_Si_bridges": 45, "oxygens_on_one_Si": 6, "O_O_bonds": 0}, "structure_from_the_learned_potentials": {"cell_angstrom": [10.5, 10.5, 28.0], "elements": "O O O O O O O O O O Si O O Si O Si O Si Si Si O O Si O Si Si O O O O O O O O O Si Si Si Si O O O O Si Si Si Si O O O O O O Si O Si Si Si O Si Si O O O Si O O O O O O O Hf O O Hf O O O Hf Hf O Hf O Hf Hf Hf Hf O Hf O O Hf O O O Hf Hf Hf O O O O O O O O O O O O Hf Hf O Hf Hf O O O Hf O O Hf O O O O O Hf O O O O O O Hf O O Hf O O O O Hf O O Ti O O Ti O O Ti O Ti O", "tags": "000000101001100110010111001110000001011111110011010100101011101010111111111211222211112211212122112222211112221211221211111121212122122122112222111111111111", "positions_angstrom": [[5.554, 1.892, 6.406], [6.562, 4.452, 5.898], [10.26, 9.547, 7.844], [0.335, 1.472, 8.963], [4.855, 10.169, 7.771], [3.696, 0.195, 5.43], [9.334, 3.562, 12.489], [0.95, 10.071, 5.517], [1.445, 9.544, 13.102], [6.982, 8.707, 7.872], [5.445, 3.518, 6.701], [3.602, 7.592, 13.966], [4.857, 1.068, 11.517], [2.313, 3.588, 6.334], [0.058, 5.784, 8.109], [3.567, 7.087, 9.806], [2.679, 5.288, 12.817], [0.138, 5.9, 6.495], [1.889, 1.726, 8.566], [4.372, 7.884, 12.607], [4.656, 7.613, 8.676], [2.064, 7.066, 9.168], [0.452, 8.665, 14.059], [8.052, 3.947, 9.966], [2.177, 0.62, 5.89], [10.296, 10.442, 9.172], [6.843, 4.394, 12.246], [2.101, 1.139, 11.964], [7.735, 1.927, 11.413], [8.821, 9.131, 5.813], [3.919, 3.954, 6.243], [5.776, 3.847, 8.291], [0.394, 7.495, 6.145], [2.238, 0.575, 7.499], [6.264, 9.827, 5.63], [5.738, 10.192, 11.604], [7.304, 8.705, 6.258], [3.407, 1.72, 11.193], [0.81, 6.078, 9.552], [9.88, 8.182, 12.938], [8.85, 0.047, 9.904], [6.316, 5.816, 10.119], [3.546, 7.961, 11.185], [2.799, 4.739, 11.303], [7.601, 5.665, 6.341], [6.919, 4.729, 9.095], [8.505, 0.521, 11.43], [6.403, 9.261, 16.848], [7.612, 5.646, 7.963], [3.812, 5.573, 10.336], [9.173, 5.46, 5.894], [9.921, 0.549, 12.3], [2.057, 3.175, 7.882], [10.387, 9.056, 6.301], [0.797, 9.883, 10.38], [5.102, 0.3, 6.287], [6.666, 5.931, 11.685], [5.566, 8.991, 8.637], [1.4, 4.794, 10.413], [0.96, 10.499, 11.888], [8.028, 3.487, 11.55], [7.103, 7.134, 5.804], [5.017, 9.347, 12.756], [1.957, 2.213, 5.468], [9.668, 6.804, 12.128], [1.336, 4.87, 5.984], [5.758, 9.504, 10.138], [8.092, 6.638, 11.89], [3.471, 3.287, 11.48], [10.326, 6.801, 10.633], [3.047, 1.516, 9.642], [7.307, 10.144, 12.056], [4.663, 2.907, 17.296], [10.01, 3.86, 16.947], [8.236, 4.455, 18.524], [1.262, 7.19, 21.037], [3.096, 6.845, 16.793], [5.559, 6.781, 12.433], [8.262, 5.824, 22.513], [10.012, 4.525, 22.142], [4.764, 1.941, 21.04], [4.764, 5.821, 22.509], [10.073, 5.427, 18.367], [8.298, 1.713, 18.722], [3.032, 5.831, 14.706], [8.056, 7.948, 16.987], [6.51, 9.773, 22.139], [6.515, 4.528, 22.14], [8.295, 4.378, 15.038], [6.6, 0.254, 18.32], [6.51, 8.301, 20.747], [5.056, 5.431, 14.746], [1.261, 1.939, 21.042], [1.387, 6.868, 18.819], [1.261, 8.63, 22.562], [8.26, 0.572, 22.517], [4.694, 8.292, 17.349], [10.091, 0.507, 18.477], [10.01, 9.775, 22.14], [3.013, 3.05, 20.756], [10.012, 3.051, 20.754], [8.259, 8.63, 22.559], [4.765, 3.381, 22.567], [1.01, 9.597, 18.297], [1.218, 4.773, 15.265], [4.697, 6.963, 18.921], [4.733, 4.363, 18.734], [4.758, 0.572, 22.512], [10.012, 8.3, 20.75], [3.012, 8.302, 20.75], [4.778, 9.742, 18.712], [8.261, 7.189, 21.035], [3.046, 5.519, 18.391], [8.035, 6.998, 18.835], [4.761, 7.189, 21.036], [3.013, 4.525, 22.142], [1.295, 1.582, 19.028], [1.263, 5.82, 22.51], [6.397, 4.194, 16.76], [6.49, 5.475, 18.535], [9.978, 7.034, 17.103], [1.384, 4.36, 18.286], [1.367, 8.043, 17.043], [3.035, 9.379, 16.906], [8.263, 3.382, 22.567], [8.521, 9.724, 18.031], [10.009, 5.772, 20.555], [6.318, 1.693, 16.968], [8.262, 1.938, 21.042], [4.636, 1.702, 18.914], [1.261, 3.379, 22.57], [3.004, 0.523, 20.556], [1.228, 7.612, 15.014], [3.012, 5.774, 20.556], [10.008, 0.523, 20.557], [2.9, 0.406, 18.374], [4.761, 8.629, 22.563], [6.509, 0.523, 20.556], [8.094, 3.014, 16.873], [0.454, 2.592, 14.547], [1.259, 0.57, 22.514], [6.514, 5.773, 20.552], [6.515, 3.052, 20.753], [3.01, 9.776, 22.14], [8.443, 1.63, 15.397], [2.942, 1.851, 16.906], [10.062, 1.071, 15.088], [7.794, 7.089, 15.153], [6.252, 6.708, 16.948], [9.946, 4.234, 14.101], [3.254, 4.302, 16.556], [10.223, 9.664, 15.139], [6.743, 5.613, 15.31], [10.297, 5.75, 13.186], [1.359, 3.39, 16.491], [0.185, 1.403, 16.762]]}, "structure_after_r2SCAN": {"cell_angstrom": [10.5, 10.5, 28.0], "elements": "O O O O O O O O O O Si O O Si O Si O Si Si Si O O Si O Si Si O O O O O O O O O Si Si Si Si O O O O Si Si Si Si O O O O O O Si O Si Si Si O Si Si O O O Si O O O O O O O Hf O O Hf O O O Hf Hf O Hf O Hf Hf Hf Hf O Hf O O Hf O O O Hf Hf Hf O O O O O O O O O O O O Hf Hf O Hf Hf O O O Hf O O Hf O O O O O Hf O O O O O O Hf O O Hf O O O O Hf O O Ti O O Ti O O Ti O Ti O", "tags": "000000101001100110010111001110000001011111110011010100101011101010111111111211222211112211212122112222211112221211221211111121212122122122112222111111111111", "positions_angstrom": [[5.554, 1.892, 6.406], [6.562, 4.452, 5.898], [10.26, 9.547, 7.844], [0.335, 1.472, 8.963], [4.855, 10.169, 7.771], [3.696, 0.195, 5.43], [9.447, 3.436, 12.304], [0.95, 10.071, 5.517], [1.448, 9.547, 13.039], [6.982, 8.707, 7.872], [5.445, 3.518, 6.701], [3.741, 7.432, 14.123], [4.774, 0.996, 11.589], [2.313, 3.588, 6.334], [0.058, 5.784, 8.109], [3.57, 7.062, 9.806], [2.397, 5.436, 12.484], [0.138, 5.9, 6.495], [1.889, 1.726, 8.566], [4.38, 7.784, 12.686], [4.656, 7.613, 8.676], [2.041, 7.068, 9.227], [0.441, 8.505, 13.785], [8.064, 3.94, 9.924], [2.177, 0.62, 5.89], [10.296, 10.442, 9.172], [6.977, 4.488, 12.208], [2.021, 1.19, 11.938], [7.658, 1.924, 11.397], [8.821, 9.131, 5.813], [3.919, 3.954, 6.243], [5.776, 3.847, 8.291], [0.394, 7.495, 6.145], [2.238, 0.575, 7.499], [6.264, 9.827, 5.63], [5.689, 10.138, 11.637], [7.304, 8.705, 6.258], [3.375, 1.718, 11.206], [0.831, 5.993, 9.512], [9.893, 8.201, 12.608], [8.841, 0.061, 9.895], [6.23, 5.778, 10.078], [3.577, 7.862, 11.244], [2.759, 4.683, 11.119], [7.601, 5.665, 6.341], [6.919, 4.729, 9.095], [8.434, 0.515, 11.402], [6.004, 8.879, 16.24], [7.612, 5.646, 7.963], [3.808, 5.51, 10.202], [9.173, 5.46, 5.894], [9.862, 0.485, 12.302], [2.057, 3.175, 7.882], [10.387, 9.056, 6.301], [0.789, 9.867, 10.363], [5.102, 0.3, 6.287], [6.665, 5.981, 11.594], [5.566, 8.991, 8.637], [1.426, 4.613, 10.167], [0.937, 10.509, 11.846], [8.075, 3.469, 11.488], [7.103, 7.134, 5.804], [5.027, 9.252, 12.801], [1.957, 2.213, 5.468], [9.506, 6.767, 11.994], [1.336, 4.87, 5.984], [5.722, 9.494, 10.153], [7.968, 6.893, 11.577], [3.47, 3.287, 11.506], [10.316, 6.56, 10.625], [3.043, 1.519, 9.65], [7.27, 10.125, 12.058], [4.288, 2.52, 16.745], [9.631, 3.663, 16.176], [7.853, 4.054, 17.897], [0.833, 6.779, 20.464], [2.639, 6.477, 16.382], [5.529, 6.653, 12.465], [7.832, 5.414, 21.94], [9.583, 4.114, 21.569], [4.335, 1.53, 20.467], [4.335, 5.411, 21.936], [9.648, 5.088, 17.771], [7.869, 1.307, 18.182], [2.744, 5.57, 14.413], [7.614, 7.556, 16.399], [6.081, 9.363, 21.566], [6.085, 4.118, 21.567], [7.83, 3.983, 14.631], [6.182, -0.147, 17.726], [6.081, 7.891, 20.174], [4.624, 4.857, 14.235], [0.832, 1.529, 20.468], [0.907, 6.472, 18.289], [0.831, 8.219, 21.989], [7.831, 0.161, 21.944], [4.259, 7.918, 16.657], [9.653, 0.113, 17.941], [9.581, 9.365, 21.567], [2.584, 2.64, 20.183], [9.583, 2.641, 20.181], [7.83, 8.22, 21.986], [4.336, 2.971, 21.993], [0.614, 9.228, 17.861], [0.95, 4.526, 14.81], [4.308, 6.572, 18.327], [4.32, 3.951, 18.212], [4.329, 0.161, 21.939], [9.583, 7.89, 20.177], [2.583, 7.892, 20.177], [4.366, 9.345, 18.068], [7.832, 6.779, 20.462], [2.626, 5.114, 17.901], [7.641, 6.574, 18.241], [4.332, 6.779, 20.462], [2.584, 4.114, 21.569], [0.888, 1.197, 18.482], [0.833, 5.41, 21.937], [5.954, 3.789, 16.24], [6.054, 5.091, 17.946], [9.57, 6.686, 16.486], [0.929, 3.968, 17.753], [0.908, 7.724, 16.569], [2.571, 9.03, 16.363], [7.834, 2.972, 21.994], [8.106, 9.33, 17.444], [9.58, 5.362, 19.981], [5.946, 1.298, 16.364], [7.833, 1.528, 20.469], [4.251, 1.292, 18.332], [0.832, 2.968, 21.996], [2.575, 0.113, 19.982], [1.138, 7.271, 14.513], [2.583, 5.364, 19.983], [9.578, 0.112, 19.984], [2.478, 0.015, 17.823], [4.332, 8.219, 21.99], [6.08, 0.113, 19.983], [7.68, 2.65, 16.288], [0.314, 2.297, 14.271], [0.83, 0.16, 21.941], [6.084, 5.363, 19.979], [6.085, 2.641, 20.18], [2.581, 9.366, 21.567], [8.192, 1.281, 14.782], [2.51, 1.504, 16.368], [9.837, 0.771, 14.615], [7.4, 6.698, 14.585], [5.831, 6.309, 16.344], [9.727, 4.12, 14.027], [2.879, 3.94, 16.074], [10.205, 9.31, 15.011], [6.338, 5.205, 14.687], [9.723, 5.732, 13.209], [1.057, 2.972, 16.006], [-0.256, 1.181, 16.352]]}, "run_times": ["melt and quench of 2 cells with the learned potential PET-MAD, 64 runs (156 atoms): 2,020 to 5,730 s each on 4 vCPUs (AMD EPYC, Intel Xeon).", "r²SCAN relaxation, 128 runs (156 atoms): 102 to 724 s each on 16 vCPUs (AMD EPYC, Intel Xeon).", "HSE06 single point, 4 runs (156 atoms): 364 to 575 s each on 16 vCPUs (AMD EPYC)."]}